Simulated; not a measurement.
{"formula": "K2PuO3", "space_group": "C2/m", "property": "relaxed structure and formation energy", "method": {"name": "r²SCAN+U (U = 1 eV on Pu)", "program": "dft", "known_error": "On 18 oxides and halides of Np and Pu in our tests, each left out of the fit of its elements' energies, it missed measured formation enthalpies by 0.04 eV per atom on average, but, partly against estimated enthalpies, it put some halides 0.05 to 0.27 too low."}, "notes": ["A learned potential took the relaxation's first steps, and DFT finished it. No distortion of lower symmetry was looked for, except any that an order of spins or orbitals brings, so the crystal may be unstable against one.", "The values with spin–orbit coupling rest on a further run, with no atom moved and the spins started along c. All the others leave it out.", "The hull is built from a list of measured and predicted phases of these elements, in the same method. Most of those were relaxed by a learned potential and then loosely by DFT, which in a few left the potential's cell as it was.", "The energies of the metals with a U, and of O₂, F₂ and Cl₂, each have a shift that is fitted to measured formation enthalpies.", "The density takes Pu's mass number as 244.", "A label such as K1 counts that element's sites, in the structure's order.", "The formation energy is relative to bcc K, Pu's fitted energy and O₂'s fitted energy.", "The moments on plutonium are the spins alone, without the orbital moment, which opposes the spin and is usually as large or larger. The real moments on plutonium, and their order, may be quite different, or they may vanish.", "Plutonium has no stable isotope, so this crystal is radioactive.", "The formation energy isn't corrected for spin–orbit coupling.", "In our tests on NpO₂ and PuO₂, the gap in r²SCAN+U was 0.9 to 1.4 eV too narrow (against the measured gaps in McCleskey et al., J. Appl. Phys. 113, 013515, 2013).", "With spin–orbit coupling a gap in r²SCAN+U is usually too narrow, so it needn't be nearer the real one than the gap without.", "r²SCAN+U can choose the wrong magnetic order, or give one to a crystal that really has none."], "caution": "Some of these results are doubtful; see the notes after them.", "structure": {"cell": {"a": 6.213, "b": 10.761, "c": 6.56, "beta": 108.88}, "sites": [["K", "2a", 0, 0, 0], ["K", "2d", 0, 0.5, 0.5], ["K", "4g", 0, 0.3447, 0], ["Pu", "4h", 0, 0.1673, 0.5], ["O", "4i", 0.1803, 0, 0.6929], ["O", "8j", 0.2402, 0.1937, 0.3054]], "relaxed_in": "r²SCAN+U (U = 1 eV on Pu)", "before_relaxation": {"source": "a calculated one from the Alexandria database", "space_group": "C2/m", "cell": {"a": 6.22, "b": 10.75, "c": 6.631, "beta": 108.69}, "sites": [["K", "2a", 0, 0, 0], ["K", "2d", 0, 0.5, 0.5], ["K", "4g", 0, 0.3427, 0], ["Pu", "4h", 0, 0.1671, 0.5], ["O", "4i", 0.178, 0, 0.6919], ["O", "8j", 0.2393, 0.1944, 0.3078]]}}, "values": {"formation_energy_eV_per_atom": -2.594, "energy_above_hull_meV_per_atom": 0, "band_gap_eV": 1.49, "gap_is_direct": false, "least_direct_gap_eV": 1.63, "density_g_per_cm3": 5.93, "volume_Å3_per_atom": 17.29, "magnetic_order": "ferromagnetic", "kind_of_order_is_decided_in_this_method": false, "net_moment_μB_per_formula_unit": 4.0, "band_gap_with_spin_orbit_eV": 1.38, "dimensions_of_bonding": 3, "is_polar": false, "nearest_neighbours_Å": {"Pu–O": 2.27, "K–O": 2.6}, "neighbours": {"K1": "6 O (2 at 2.60 and 4 at 2.94 Å, the nearest two 180° apart) [KO₆ octahedron, uneven bonds, angles 74 to 106°]", "K2": "6 O (2 at 2.68 and 4 at 2.69 Å) [KO₆ octahedron, angles 79 to 101°]", "K3": "6 O (2 at 2.64, 2 at 2.86 and 2 at 2.98 Å) [KO₆ octahedron, uneven bonds, angles 73 to 109°]", "Pu": "6 O (4 at 2.27 and 2 at 2.28 Å) [PuO₆ octahedron, angles 75 to 97°]", "O1": "2 Pu at 2.28 Å (105° apart) and 4 K (1 at 2.60, 1 at 2.68 and 2 at 2.86 Å)", "O2": "2 Pu at 2.27 Å (104° apart) and 4 K at 2.64 to 2.98 Å"}, "shortest_distances_of_other_pairs_Å": {"K–K": 3.34, "K–Pu": 3.58, "Pu–Pu": 3.58}, "lowest_mixture_of_other_formulas": [{"formula": "K3PuO4", "space_group": "Cmmm", "share_of_atoms": 0.667, "formation_energy_eV_per_atom": -2.356, "structure_is_from": "OQMD"}, {"formula": "KPuO2", "space_group": "R-3m", "share_of_atoms": 0.333, "formation_energy_eV_per_atom": -2.793, "structure_is_from": "Alexandria"}], "energy_above_that_mixture_meV_per_atom": -93}, "notes_on_the_results": {"notes": ["Through its 6 O, Pu shares edges with 3 Pu. That count leaves out K.", "Another structure of this formula, one built by analogy with a form of K₂ThO₃, in space group C2/c, is level with the crystal, and has nearly the same volume.", "The magnetic order is undecided, since the lowest states are too close to rank with confidence.", "An order of the f orbitals strains the crystal by up to 0.3%, which is averaged out in the structure that is given.", "Occupations of the f shells' natural orbitals, out of 1 for each spin, with U = 1 eV on Pu: Pu, majority 0.99 × 2, 0.98 × 2, 0.18, 0.16, 0.13 and minority 0.12, 0.10 × 2, 0.04 × 3, 0.01. These 5f orbitals are found without spin–orbit coupling, which would mix them, so the real states are combinations of them.", "The electrons with a U may settle in several states, and this is the lowest that a search found in this cell. The orbitals with a U have less symmetry than the starting structure, and the atoms were free to follow.", "The band gap is indirect, from a point near k = (0.6, 0.12, −0.39) to Γ. Both edges of the gap belong to the majority spin. The least direct gap within one spin lies at a point near k = (0.3, 0.18, 0.09). Here k is in the reciprocal axes of the conventional cell."]}, "run_times": {"relaxation_and_ground_state": ["The learned potential PET-OMat, first guess at the structure, which DFT may not use (12 atoms): 6 s on 4 vCPUs (Intel Xeon).", "r²SCAN+U single point, 8 runs (12 atoms, spin-polarised): from 12 s (3×3×3 k-mesh, light settings) to 3.5 min (48 k-points) on 4 vCPUs, summing to 7.2 min.", "r²SCAN+U single point, 16 runs (spin-polarised, light settings): from 13 s (12 atoms, 4×4×4 k-mesh) to 2.7 min (48 atoms, 12 k-points) on 16 vCPUs (Intel Xeon), summing to 13 min.", "r²SCAN+U search for the lowest filling of the orbitals, 3 runs (12 atoms, 18 k-points, spin-polarised, light settings): 12 s to 2.0 min each on 4 vCPUs (AMD EPYC), summing to 3.5 min.", "r²SCAN+U relaxation, 6 runs (spin-polarised): from 58 s (12 atoms, 48 k-points, 4 steps) to 3.6 min (24 atoms, 108 k-points, 2 steps) on 16 vCPUs (Intel Xeon), summing to 13 min.", "r²SCAN+U single point with band energies, 4 runs (12 atoms, spin-polarised): from 23 s (48 k-points, bands at 21 k-points) to 1.8 min (216 k-points, bands at 34 k-points) on 16 vCPUs, summing to 4.7 min.", "r²SCAN+U+SOC single point with band energies, 2 runs (12 atoms, 48 k-points): 2.5 min (bands at 21 k-points) and 13 min (with a search for the band edges over many further k-points) on 16 vCPUs (Intel Xeon).", "Together these used 13 vCPU-hours."]}}